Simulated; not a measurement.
{"formula": "Mo3Mn3B4", "space_group": "Amm2", "property": "altermagnetism and spin splitting", "method": {"name": "r²SCAN", "program": "dft", "known_error": "Its classing of a given order agreed with a second analysis for all 137 antiferromagnets in our tests, so it is as sure as the calculated order and structure."}, "notes": ["The remaining notes are on the crystal's structure and ground state.", "r²SCAN can give a metal moments that are too large, or that the real one lacks, and can choose the wrong order."], "caution": "The crystal's structure or ground state is in some doubt; see the notes after the results.", "values": {"is_altermagnet": false, "largest_spin_moment_within_a_sphere_μB": 2.48}, "structure": {"cell": {"a": 3.133, "b": 8.129, "c": 8.062}, "sites": [["Mo", "2a", 0, 0, 0], ["Mo", "4d", 0, 0.1765, 0.3273], ["Mn", "2a", 0, 0, 0.6483], ["Mn", "4e", 0.5, 0.2466, 0.5776], ["B", "2b", 0.5, 0, 0.2143], ["B", "2b", 0.5, 0, 0.4469], ["B", "4e", 0.5, 0.1102, 0.8176]], "relaxed_in": "r²SCAN", "starting_structure": "a calculated one from the Materials Project"}, "ground_state": {"method": "r²SCAN", "program": "dft", "energy_above_hull_meV_per_atom": 25, "magnetic_order": "antiferromagnetic", "kind_of_order_is_decided_in_this_method": false}, "notes_on_the_results": {"notes": ["In the calculated order, spins are parallel out to 4.01 Å, and opposed in all of the Mn2–Mn2 pairs at 4.03 Å and in none at 4.12 Å. An element's sites are numbered as they come in the structure. The real crystal's pattern can be another.", "It isn't an altermagnet, since a translation takes one spin's atoms to the other's, which makes the two spins' bands the same at every k-point. None of the orders that were searched is one.", "The remaining notes are on the crystal's structure and ground state.", "The magnetic order is undecided, since the lowest states are too close to rank with confidence."]}}